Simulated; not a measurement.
{"formula": "ScZr6In", "space_group": "P-6m2", "property": "electric field gradients and quadrupole couplings", "method": {"name": "r²SCAN", "program": "dft", "known_error": "In our tests on 74 crystals, 83 quadrupole couplings of various elements lay typically 10% from the measured ones, and within 25% four times in five, though small ones can be far off."}, "notes": ["The gradients are for atoms at rest. Vzz is the tensor's principal value of largest size. A coupling is the size of eQVzz/h, for the isotope's tabulated quadrupole moment Q (Stone, IAEA, INDC(NDS)-0833, 2021). A site's number counts its element's sites in the structure's order.", "Spin–orbit coupling is left out, which can move the gradients at and beside In. In our tests it moved some heavy elements' by next to nothing, and Bi's in Bi₂Se₃ by over half."], "caution": "Some of these results are doubtful; see the notes after them.", "structure": {"cell": {"a": 6.417, "c": 5.169}, "sites": [["Sc", "1a", 0, 0, 0], ["Zr", "3j", 0.4962, 0.5038, 0], ["Zr", "3k", 0.8347, 0.1653, 0.5], ["In", "1d", "1/3", "2/3", 0.5]], "relaxed_in": "r²SCAN", "starting_structure": "a calculated one from the Alexandria database"}, "values": {"sites": {"Sc": {"Vzz_1e21_V_per_m2": 1.5, "asymmetry": 0.0, "isotope": "45Sc", "quadrupole_coupling_size_MHz": 7.99, "highest_NQR_line_MHz": 1.71}, "Zr1": {"Vzz_1e21_V_per_m2": -1.98, "asymmetry": 0.16, "isotope": "91Zr", "quadrupole_coupling_size_MHz": 8.44, "highest_NQR_line_MHz": 2.52}, "Zr2": {"Vzz_1e21_V_per_m2": -3.07, "asymmetry": 0.79, "isotope": "91Zr", "quadrupole_coupling_size_MHz": 13.0, "highest_NQR_line_MHz": 3.57}, "In": {"Vzz_1e21_V_per_m2": -1.62, "asymmetry": 0.0, "Vzz_axis": "along c", "isotope": "115In", "quadrupole_coupling_size_MHz": 30.3, "highest_NQR_line_MHz": 5.05}}}, "ground_state": {"method": "r²SCAN", "program": "dft", "energy_above_hull_meV_per_atom": 49, "magnetic_order": "none"}, "notes_on_the_results": {"notes": ["By Löwdin's projections, In's p orbital along the axis of Vzz holds 0.92 electrons, and the two across it 0.88 each on average. These counts move charge from anions to cations, so they compare only between sites with like neighbours, and to about 0.03 electron. In our tests an imbalance of under 0.2 electron followed the gradient poorly.", "At Sc, Zr1 and Zr2, a coarser mesh of k-points may change the gradient by up to a quarter, or by 0.04 × 10²¹ V/m² where it is small."]}, "run_times": {"this_property": ["r²SCAN single point with electric field gradients (8 atoms, 2,704 k-points): 23 s on 16 vCPUs (Intel Xeon).", "r²SCAN single point with electric field gradients (8 atoms, 1,200 k-points): 43 s on 4 vCPUs (Intel Xeon).", "r²SCAN single point (8 atoms, 640 k-points): 29 s on 4 vCPUs (Intel Xeon).", "Together these used 11 vCPU-minutes."]}}